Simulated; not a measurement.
{"formula": "C10H10Br4MnN2", "space_group": "C2/c", "property": "effective masses", "method": {"name": "r²SCAN+rVV10 without spin–orbit coupling or phonons, as the bare bands' conductivity masses, averaged over each edge's carriers at 300 K", "program": "The DFT code and BoltzTraP2 26.3.1", "known_error": "We have no test on magnets or on bands as narrow as its electrons' and holes', whose masses depend strongly on the functional, and whose real carriers often hop as small polarons."}, "notes": ["A carrier's mass is the harmonic mean over directions.", "The distance to the next band is the least at one k-point, among the states within 0.1 eV of the edge.", "The moments are held in their order, which a real crystal may have lost at 300 K. Another order, even of nearly the same energy, can halve or double a heavy mass.", "Values are capped at 50 mₑ. A heavier mass is only rough, and the interpolation's noise can make it far too light.", "Coordinates of k are in the reciprocal axes of the conventional cell.", "The remaining notes are on the crystal's structure and ground state.", "Without a U, the gap in r²SCAN+rVV10 of a compound with moments on an open d shell can be several times too narrow.", "r²SCAN+rVV10 can choose the wrong magnetic order, or give one to a crystal that really has none."], "caution": "Some of these results are doubtful; see the notes after them.", "structure": {"cell": {"a": 15.831, "b": 13.103, "c": 7.006, "beta": 114.24}, "sites": [["N", "8f", 0.2242, 0.0831, 0.1352], ["H", "8f", 0.0481, 0.2415, 0.905], ["H", "8f", 0.0738, 0.0832, 0.3197], ["H", "8f", 0.2096, 0.2367, 0.1784], ["H", "8f", 0.2089, 0.4147, 0.7512], ["H", "8f", 0.2348, 0.0717, 0.5927], ["Mn", "4e", 0, 0.417, 0.25], ["C", "8f", 0.0472, 0.0798, 0.8332], ["C", "8f", 0.0861, 0.1705, 0.9368], ["C", "8f", 0.1, 0.0098, 0.3909], ["C", "8f", 0.1754, 0.17, 0.0894], ["C", "8f", 0.1892, 0.0061, 0.5421], ["Br", "8f", 0.1036, 0.4363, 0.0236], ["Br", "8f", 0.114, 0.2777, 0.4915]], "relaxed_in": "r²SCAN+rVV10", "starting_structure": "a measured one from the Crystallography Open Database"}, "values": {"electron_mass_mₑ": 14, "electron_masses_by_direction_mₑ": {"at 17° from c": 8.1, "at 17° from the normal to the bc plane": 20, "along b": 22}, "electron_density_of_states_mass_mₑ": 11, "effective_density_of_conduction_states_at_300_K_per_cm3": 9.1e+20, "conduction_bottom_at": "near k = (1.11, 0, −0.33)", "distance_to_the_next_conduction_band_of_its_spin_eV": 0.0, "hole_mass_mₑ": "over 50", "hole_masses_by_direction_mₑ": {"along b": "over 50", "at 10° from c": "over 50", "at 10° from the normal to the bc plane": "over 50"}, "hole_density_of_states_mass_mₑ": 20, "effective_density_of_valence_states_at_300_K_per_cm3": 2.2e+21, "valence_top_at": "zone-boundary point k = (0, 0, 0.5)", "distance_to_the_next_valence_band_of_its_spin_eV": 0.09}, "ground_state": {"method": "r²SCAN+rVV10", "program": "dft", "energy_above_hull_meV_per_atom": 178, "magnetic_order": "antiferromagnetic", "kind_of_order_is_decided_in_this_method": false}, "notes_on_the_results": {"notes": ["The valence band comes within 0.02 eV of its top at a point near k = (1.11, 0, −0.33) too.", "Holes, whose edge lies at the zone-boundary point k = (0, 0, 0.5): 170 mₑ along b, 370 at 10° from c and 740 at 10° from the normal to the bc plane, with a harmonic mean of 300. Their band comes within 0.02 eV of that edge at a point near k = (1.11, 0, −0.33), where the gap counts as direct. Their density-of-states mass, with all bands and valleys, is 19.6 mₑ. At the edge's own wavevector, the next band of its spin lies 0.16 eV lower. Among the states within 0.1 eV of the edge, that vertical distance falls to about 0.09 eV.", "The gap of these bands, 0.79 eV, is well under HSE06's, 1.83, so their edges may be other states than the real ones, or have other shapes.", "A check of the slopes at some points suggests that the interpolation makes the electrons about 11% too heavy.", "The remaining notes are on the crystal's structure and ground state.", "The magnetic order is undecided, since the lowest states are too close to rank with confidence.", "The gap depends on the order: in r²SCAN+rVV10 and on the same k-points, another state, with a net moment of 5.0 μB per formula unit, has a gap that is 0.08 eV narrower."]}, "run_times": {"this_property": ["r²SCAN+rVV10 single point with band energies, 6 runs (54 atoms, 75 k-points, spin-polarised): from 70 s (bands at 2 k-points) to 5.8 min (bands at 320 k-points) on 16 vCPUs (AMD EPYC), summing to 21 min.", "BoltzTraP2, band interpolation and Boltzmann transport (54 atoms, 8 bands, 286 irreducible k-points): 5 s on 4 vCPUs (Intel Xeon).", "Together these used 5.6 vCPU-hours."]}}